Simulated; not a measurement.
{"formula": "BaYCo4O7", "space_group": "Cmc2_1", "property": "a calculation that gave no result", "of": {"calculation": "magnetocrystalline anisotropy", "settings": {"functional": "r2SCAN", "self-consistent": false}}, "method": {"name": "magnetocrystalline anisotropy, for the crystal as relaxed in r²SCAN+U (U = 2.3 eV on Co)", "program": "dft"}, "notes": ["The remaining notes are on the crystal's structure and ground state.", "In our tests on oxides, the gap in r²SCAN with a U missed measured ones by 0.5 eV on average, and was about as often too wide as too narrow.", "r²SCAN+U can choose the wrong magnetic order, or give one to a crystal that really has none.", "With a U, an order of the d orbitals can distort a crystal far more than it really does."], "structure": {"cell": {"a": 6.335, "b": 10.946, "c": 10.29}, "sites": [["Ba", "4a", 0, 0.1832, 0], ["Y", "4a", 0, 0.1534, 0.3687], ["Co", "4a", 0, 0.3411, 0.6764], ["Co", "4a", 0, 0.4985, 0.4387], ["Co", "8b", 0.2457, 0.098, 0.6917], ["O", "4a", 0, 0.0327, 0.7811], ["O", "4a", 0, 0.3354, 0.4851], ["O", "4a", 0, 0.4923, 0.2555], ["O", "8b", 0.2299, 0.4118, 0.0014], ["O", "8b", 0.2351, 0.2286, 0.2298]], "relaxed_in": "r²SCAN+U (U = 2.3 eV on Co)", "starting_structure": "a measured one from the Crystallography Open Database"}, "ground_state": {"method": "r²SCAN+U", "program": "dft", "energy_above_hull_meV_per_atom": 7, "magnetic_order": "antiferromagnetic"}, "notes_on_the_results": {"notes": ["The anisotropy is not settled, since the spins' response to spin–orbit coupling comes out unstable. An unstable response may be the method's fault, or the calculated collinear order may be no minimum.", "The remaining notes are on the crystal's structure and ground state.", "The crystal's relaxation began in space group P6_3mc with 26 atoms in the primitive cell, and didn't keep that symmetry."]}, "run_times": {"this_calculation": ["r²SCAN single point with force-theorem magnetic anisotropy, stopped by an error, 3 runs (52 atoms, 16 k-points, spin-polarised): 5.4 to 8.7 min each on 16 vCPUs (AMD EPYC), summing to 20 min."]}}